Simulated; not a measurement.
{"material": "amorphous Ge₀.₈Mg₀.₂O₁.₈ on 4H-SiC", "family": "amorphous insulators on GaN and silicon carbide", "design": {"channel": "4H-SiC", "host": "Ge", "guest": "Mg", "share": 0.2, "nitrogen": 0}, "what": "one cell of amorphous Ge₀.₈Mg₀.₂O₁.₈", "formula": "Mg8Ge32O72", "method": "Quenched from the melt with the learned potential PET-MAD, which also gave the vibrations, and relaxed with its cell in r²SCAN (our DFT code). The gap with vibrations is from one snapshot, so its difference from the gap at rest is noisy. A gap is at Γ. It passes over one filled level for every 20 anions, and up to as many empty ones that are spread over fewer than ten atoms. The optical permittivity is from r²SCAN in VASP.", "check_against_measurements": {"summary": "Barriers for holes were compared with 18 photoemission values from three groups, mostly of simple oxides on GaN. A change of insulator within one group's values was 0.63 eV off, against 1.03 eV for predicting no change, but among the metal oxides alone it was hardly better than predicting no change. Barriers for electrons failed the same check (1.6 eV off, no better than no change), and oxynitrides, the interface's own dipole and the other properties are unchecked.", "properties": {"barrier for holes": {"bar": "missed, with an error in a change of 0.63 eV, where 0.5 was allowed and predicting no change gives 1.03", "least_change_taken_as_resolved": "0.65 eV"}}, "failed": {"barrier for electrons": "an error in a change of 1.63 eV, against a bar of 0.50 and 1.60 for predicting no change"}}, "known_limit": "Against 12 measured cases on GaN and SiC, ten of this method's conduction edges were within about 0.8 eV, as often high as low. MgO's was about 3 eV too low, and that of an oxide of Al and Ti 1.5 eV too high. So a change in the barrier for electrons between insulators was no better than predicting none.", "caveats": ["By our own rule, a cell is partly crystallised if its cations' strongest Bragg peak is over half a perfect crystal's. Glassy ones have 0.15 to 0.4 of it, and some lie between.", "The hybrid's gaps of these glasses can miss those of real films by about 2 eV either way. Silica's is 9.9 eV against a measured 8.9 (Afanas'ev and Stesmans, 2000), and MgO's barriers on GaN are 2.3 eV for holes and 0.1 for electrons, against a measured 1.2 and 2.8 (Supardan and colleagues, 2019)."], "quench_ps": 13.8, "partly_crystallised": false, "density_g_cm3": 3.405, "optical_permittivity_zz": 2.514, "gap_ev": {"r2scan": 3.248, "hse06": 4.387, "dielectric_dependent_pbe0": 6.66, "dielectric_dependent_pbe0_with_vibrations": 6.542}, "cations": {"Ge": {"anions_around": 4.188, "median_bond_angstrom": 1.762}, "Mg": {"anions_around": 4.625, "median_bond_angstrom": 2.049}}, "largest_force_left_ev_angstrom": 0.031, "structure_from_learned_potential": {"lattice_angstrom": [[12.188, 0.0, 0.0], [0.0, 12.188, 0.0], [0.0, 0.0, 12.188]], "sites_fractional": [["O", 0.5349, 0.7569, 0.9268], ["O", 0.1713, 0.98, 0.0982], ["O", 0.738, 0.8834, 0.8979], ["Ge", 0.4472, 0.7275, 0.8143], ["O", 0.3088, 0.0064, 0.7882], ["Mg", 0.4807, 0.4193, 0.5367], ["Ge", 0.0507, 0.6265, 0.0912], ["O", 0.8123, 0.7732, 0.0919], ["Mg", 0.8525, 0.9958, 0.9405], ["O", 0.2259, 0.1865, 0.1791], ["O", 0.9292, 0.6236, 0.0105], ["O", 0.9421, 0.5109, 0.7237], ["O", 0.9197, 0.0769, 0.8226], ["O", 0.6905, 0.2018, 0.6666], ["O", 0.2446, 0.6613, 0.6246], ["Ge", 0.9434, 0.1808, 0.251], ["Ge", 0.9727, 0.9602, 0.7658], ["Mg", 0.9052, 0.5533, 0.3385], ["O", 0.3286, 0.4195, 0.9889], ["Ge", 0.2819, 0.1005, 0.2815], ["O", 0.6346, 0.9693, 0.6509], ["Ge", 0.2467, 0.3922, 0.5878], ["Ge", 0.1906, 0.4618, 0.9766], ["Ge", 0.0457, 0.2556, 0.4768], ["O", 0.6489, 0.3963, 0.2703], ["O", 0.3484, 0.8264, 0.0672], ["O", 0.9564, 0.8664, 0.8741], ["O", 0.177, 0.0261, 0.3429], ["Ge", 0.7449, 0.8928, 0.1403], ["O", 0.1205, 0.4908, 0.6114], ["O", 0.1042, 0.9642, 0.6989], ["O", 0.4897, 0.1507, 0.7549], ["Ge", 0.3156, 0.9641, 0.09], ["O", 0.816, 0.2418, 0.2436], ["O", 0.0384, 0.8889, 0.4518], ["O", 0.0219, 0.2701, 0.3362], ["Mg", 0.604, 0.8266, 0.6058], ["O", 0.6308, 0.757, 0.447], ["Ge", 0.6623, 0.339, 0.6413], ["O", 0.6038, 0.8775, 0.0874], ["O", 0.8041, 0.0075, 0.0903], ["Ge", 0.8026, 0.5271, 0.7649], ["O", 0.2027, 0.5887, 0.9071], ["O", 0.8583, 0.4799, 0.1939], ["O", 0.2757, 0.0677, 0.5674], ["Ge", 0.5346, 0.6672, 0.379], ["Ge", 0.7545, 0.7737, 0.3656], ["Ge", 0.2718, 0.7155, 0.9889], ["Ge", 0.3745, 0.1576, 0.5154], ["O", 0.844, 0.7717, 0.476], ["O", 0.3744, 0.0614, 0.0044], ["O", 0.81, 0.4631, 0.428], ["Ge", 0.0507, 0.0216, 0.4066], ["O", 0.3437, 0.2238, 0.8679], ["Ge", 0.4267, 0.5194, 0.9587], ["Ge", 0.8323, 0.6306, 0.137], ["O", 0.4927, 0.7536, 0.6871], ["O", 0.7757, 0.66, 0.7934], ["O", 0.5094, 0.1166, 0.5322], ["O", 0.3109, 0.7638, 0.8558], ["O", 0.1512, 0.7278, 0.0669], ["O", 0.5382, 0.3912, 0.6897], ["O", 0.002, 0.1647, 0.1214], ["O", 0.3854, 0.6302, 0.0436], ["Ge", 0.9508, 0.8331, 0.5506], ["Ge", 0.9652, 0.4608, 0.5926], ["O", 0.4163, 0.7079, 0.452], ["O", 0.8939, 0.9154, 0.6486], ["O", 0.9532, 0.323, 0.5635], ["O", 0.3711, 0.2911, 0.5764], ["O", 0.76, 0.4444, 0.6488], ["Mg", 0.8474, 0.7526, 0.9083], ["O", 0.7771, 0.6549, 0.2876], ["Ge", 0.1034, 0.6309, 0.547], ["O", 0.1413, 0.1385, 0.9485], ["Mg", 0.4169, 0.303, 0.7451], ["O", 0.9822, 0.5607, 0.4857], ["O", 0.4211, 0.5793, 0.8241], ["Mg", 0.4939, 0.7485, 0.1049], ["O", 0.0306, 0.7319, 0.6154], ["O", 0.7223, 0.3443, 0.0611], ["O", 0.2889, 0.4141, 0.7229], ["O", 0.621, 0.3418, 0.4972], ["Ge", 0.5866, 0.0981, 0.6559], ["O", 0.7364, 0.8892, 0.2855], ["O", 0.9748, 0.6479, 0.2126], ["Ge", 0.768, 0.3668, 0.1935], ["O", 0.3659, 0.0006, 0.221], ["Ge", 0.3089, 0.6317, 0.4983], ["O", 0.1321, 0.3585, 0.898], ["O", 0.1765, 0.3113, 0.4935], ["O", 0.1844, 0.6446, 0.4262], ["O", 0.7598, 0.4376, 0.8685], ["O", 0.1701, 0.1947, 0.728], ["Ge", 0.2106, 0.0572, 0.6968], ["Ge", 0.6766, 0.4386, 0.4038], ["Ge", 0.605, 0.8876, 0.9383], ["Ge", 0.1993, 0.2357, 0.8636], ["O", 0.5488, 0.453, 0.9679], ["Ge", 0.1337, 0.1193, 0.0886], ["O", 0.5254, 0.9831, 0.872], ["O", 0.7104, 0.5863, 0.0613], ["O", 0.3548, 0.1786, 0.3752], ["O", 0.5288, 0.6864, 0.2437], ["O", 0.1166, 0.4958, 0.0937], ["Mg", 0.2627, 0.5723, 0.7586], ["Ge", 0.6904, 0.4639, 0.9898], ["O", 0.0426, 0.1179, 0.5143], ["O", 0.337, 0.4882, 0.5095], ["Ge", 0.4101, 0.0769, 0.863], ["O", 0.5638, 0.534, 0.4346], ["O", 0.9428, 0.0528, 0.3163]]}, "structure_after_r2scan": {"lattice_angstrom": [[12.337, 0.02, 0.004], [0.02, 12.008, -0.02], [0.004, -0.02, 12.081]], "sites_fractional": [["O", 0.546, 0.7495, 0.9341], ["O", 0.1759, 0.9778, 0.0914], ["O", 0.7357, 0.8924, 0.8974], ["Ge", 0.461, 0.7155, 0.8213], ["O", 0.3028, 0.0067, 0.7887], ["Mg", 0.4765, 0.4137, 0.526], ["Ge", 0.0521, 0.6348, 0.0919], ["O", 0.8102, 0.7791, 0.0914], ["Mg", 0.852, 0.005, 0.9425], ["O", 0.2229, 0.1876, 0.1775], ["O", 0.9329, 0.6312, 0.0091], ["O", 0.9315, 0.5055, 0.7235], ["O", 0.9171, 0.0862, 0.8206], ["O", 0.6852, 0.2025, 0.665], ["O", 0.2456, 0.6611, 0.6245], ["Ge", 0.9437, 0.1742, 0.25], ["Ge", 0.9692, 0.9667, 0.7654], ["Mg", 0.9064, 0.5573, 0.3384], ["O", 0.3254, 0.4148, 0.0026], ["Ge", 0.2786, 0.1005, 0.2807], ["O", 0.6348, 0.9665, 0.6524], ["Ge", 0.2454, 0.3923, 0.5889], ["Ge", 0.1911, 0.4621, 0.9829], ["Ge", 0.0467, 0.2535, 0.476], ["O", 0.6552, 0.398, 0.2635], ["O", 0.354, 0.8285, 0.0613], ["O", 0.9521, 0.8736, 0.8757], ["O", 0.1744, 0.0227, 0.3385], ["Ge", 0.7432, 0.8996, 0.1423], ["O", 0.1183, 0.4902, 0.6142], ["O", 0.1002, 0.9632, 0.6998], ["O", 0.4909, 0.1496, 0.7591], ["Ge", 0.3187, 0.9668, 0.0872], ["O", 0.82, 0.2408, 0.2443], ["O", 0.0402, 0.8822, 0.4526], ["O", 0.025, 0.2638, 0.3335], ["Mg", 0.6128, 0.8178, 0.6135], ["O", 0.6337, 0.7547, 0.4518], ["Ge", 0.6561, 0.3412, 0.6372], ["O", 0.6034, 0.8857, 0.0891], ["O", 0.8031, 0.0162, 0.0945], ["Ge", 0.7925, 0.531, 0.7575], ["O", 0.2095, 0.5885, 0.9112], ["O", 0.8647, 0.4824, 0.192], ["O", 0.2724, 0.0618, 0.5659], ["Ge", 0.5355, 0.6688, 0.3811], ["Ge", 0.7538, 0.775, 0.3664], ["Ge", 0.2768, 0.7139, 0.9902], ["Ge", 0.3706, 0.1532, 0.5163], ["O", 0.8454, 0.7692, 0.4756], ["O", 0.3783, 0.0678, 0.0049], ["O", 0.8089, 0.466, 0.4253], ["Ge", 0.0517, 0.0167, 0.4065], ["O", 0.3396, 0.2254, 0.8634], ["Ge", 0.4276, 0.5109, 0.9742], ["Ge", 0.8355, 0.6349, 0.1356], ["O", 0.5055, 0.7356, 0.6915], ["O", 0.7746, 0.6681, 0.7858], ["O", 0.5041, 0.112, 0.5336], ["O", 0.3229, 0.7516, 0.8528], ["O", 0.1564, 0.7325, 0.0676], ["O", 0.5316, 0.3921, 0.6816], ["O", 0.0016, 0.1559, 0.1194], ["O", 0.3866, 0.629, 0.0523], ["Ge", 0.9505, 0.8309, 0.5522], ["Ge", 0.9686, 0.4614, 0.5928], ["O", 0.4163, 0.7091, 0.4517], ["O", 0.8924, 0.918, 0.6474], ["O", 0.9523, 0.3227, 0.5599], ["O", 0.3665, 0.2882, 0.5776], ["O", 0.7462, 0.453, 0.6401], ["Mg", 0.8451, 0.7581, 0.9063], ["O", 0.7779, 0.6569, 0.285], ["Ge", 0.1057, 0.6313, 0.5482], ["O", 0.1403, 0.1396, 0.9446], ["Mg", 0.4151, 0.3059, 0.7443], ["O", 0.9856, 0.5604, 0.4838], ["O", 0.4324, 0.5658, 0.8364], ["Mg", 0.4973, 0.7507, 0.1058], ["O", 0.0294, 0.7297, 0.6197], ["O", 0.7384, 0.344, 0.0547], ["O", 0.2888, 0.4184, 0.724], ["O", 0.62, 0.338, 0.4904], ["Ge", 0.5842, 0.0963, 0.6557], ["O", 0.7331, 0.8936, 0.2888], ["O", 0.9753, 0.6566, 0.2131], ["Ge", 0.776, 0.3678, 0.191], ["O", 0.3646, 0.0008, 0.2209], ["Ge", 0.3083, 0.6328, 0.4959], ["O", 0.1319, 0.3625, 0.8986], ["O", 0.1749, 0.3114, 0.493], ["O", 0.1842, 0.6463, 0.4252], ["O", 0.734, 0.4434, 0.8568], ["O", 0.1669, 0.1972, 0.7235], ["Ge", 0.2058, 0.0561, 0.6954], ["Ge", 0.6777, 0.4383, 0.4003], ["Ge", 0.6045, 0.8891, 0.9388], ["Ge", 0.1976, 0.2389, 0.8599], ["O", 0.5473, 0.4452, 0.0007], ["Ge", 0.1338, 0.1179, 0.0853], ["O", 0.5086, 0.9638, 0.8671], ["O", 0.7166, 0.5888, 0.058], ["O", 0.3514, 0.1782, 0.3756], ["O", 0.5351, 0.6923, 0.2453], ["O", 0.115, 0.5006, 0.0977], ["Mg", 0.275, 0.58, 0.7638], ["Ge", 0.6887, 0.4637, 0.991], ["O", 0.045, 0.1143, 0.5157], ["O", 0.334, 0.4865, 0.5058], ["Ge", 0.4069, 0.0754, 0.8607], ["O", 0.5624, 0.5318, 0.4305], ["O", 0.9419, 0.046, 0.3184]]}, "run_times": ["r²SCAN and HSE06 on the channel's crystal in our DFT code (8 atoms): 8 s on 16 vCPUs (Intel Xeon).", "melt, quench and vibrations of the glass with PET-MAD, 6 runs (112 atoms): 919 to 2,977 s each on 4 vCPUs (AMD EPYC, Intel Xeon).", "r²SCAN relaxation of the glass in our DFT code, 6 runs (112 atoms): 230 to 579 s each on 16 vCPUs (AMD EPYC, Intel Xeon).", "levels of the glass in our DFT code, once with HSE06 and twice with dielectric-dependent PBE0, 6 runs (112 atoms): 541 to 1,096 s each on 16 vCPUs (Intel Xeon).", "melt and quench of the insulator on the channel with PET-MAD, 10 runs (292 atoms): 1,244 to 2,317 s each on 16 vCPUs (AMD EPYC).", "r²SCAN relaxation of the stack in our DFT code, 10 runs (388 atoms): 283 to 637 s each on 16 vCPUs (AMD EPYC, Intel Xeon)."]}